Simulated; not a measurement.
{"formula": "Y8GeAs3Te3", "space_group": "R-3m", "property": "optical response and colour of a metal", "method": {"name": "r²SCAN+rVV10", "program": "dft", "known_error": "In our tests on 21 metals, its reflectance near 633 nm missed the measured one by 4 percentage points in the median, but by 19 to 28 in copper, TiN and AuAl₂, and in an earlier test by 38 in VN."}, "notes": ["The spectrum is that of independent particles, without local fields or spin–orbit coupling. The free electrons' damping isn't calculated, but taken as 0.1 eV. The transitions between bands are smeared by 0.1 eV, and their lifetimes, which would smooth peaks and dips, are left out.", "A reflectance is a flat surface's at normal incidence, and the colour is that of its mirror reflection in daylight. They and ε are means over polarisations. The film is free-standing and has that mean ε, and the sunlight is AM1.5G. The sphere is far smaller than the wavelength, and a value for a range is a mean over photon energy. The dip is the lowest clear local minimum from 390 to 750 nm, and its place is only rough.", "The lowest plasmon is taken as the first energy at which ε₁ rises through zero with an ε₂ under 2, or under 5 if that zero is sharp. The strongest peak of energy loss can lie far higher. Over 8 eV ε₁ often grazes zero, so the plasmon can be many eV wide, and another zero could have counted. Its energy hasn't been tested against measurement."], "structure": {"cell": {"a": 8.328, "c": 20.901}, "sites": [["Y", "6c", 0, 0, 0.2607], ["Y", "18h", 0.1663, 0.8337, 0.5922], ["Ge", "3a", 0, 0, 0], ["As", "9e", 0.5, 0, 0], ["Te", "9d", 0.5, 0, 0.5]], "relaxed_in": "r²SCAN+rVV10", "starting_structure": "a calculated one from the Alexandria database"}, "values": {"unscreened_plasma_energy_of_free_electrons_eV": 2.85, "least_unscreened_plasma_energy_over_polarisations_eV": 2.33, "polarisation_of_plasmon_and_onset": "across c", "lowest_plasmon_eV": 15.58, "interband_onset_eV": null, "reflectance_percent": {"450 nm": 32, "550 nm": 26, "633 nm": 28, "650 nm": 27}, "permittivity_at_633_nm": {"ε1": 5.5, "ε2": 6.3}, "dip_in_reflectance": {"wavelength_nm": 530, "reflectance_percent": 25}, "interband_ε2": {"0.5 eV": 33, "0.75 eV": 14, "1 eV": 7.0, "1.25 eV": 4.8, "1.5 eV": 5.3, "2 eV": 6.3, "3 eV": 9.7, "5 eV": 8.8}, "colour_CIELAB": {"L*": 59, "a*": 5, "b*": -6, "C*": 8}, "sunlight_absorbed_by_an_opaque_piece_percent": 63, "daylight_through_a_10_nm_film_percent": 55, "width_of_hyperbolic_range_eV": 0.0, "absorption_of_a_small_sphere_in_water_um2_per_um3": {"400 to 700 nm": 12, "700 to 1350 nm": 13}, "mean_interband_ε2_from_800_to_2500_nm": 10}, "ground_state": {"method": "r²SCAN+rVV10", "program": "dft", "energy_above_hull_meV_per_atom": 69, "magnetic_order": "none"}, "notes_on_the_results": {"notes": ["The free electrons' plasma energy is 2.85 eV (3.1 across c and 2.3 along c). The plasmon is given for light polarised across c, where the crystal conducts best. That polarisation's ε₁ first rises through zero at 1.34 eV, but with an ε₂ of 5.3 that is too damped to count as a plasmon. The lowest zero that is sharp, or has little loss, is the plasmon at 15.58 eV.", "Up to 8 eV, the mean ε₂ of the transitions between bands has a local peak of 9.7 at 3.1 eV. For light polarised across c, the ε₂ of the transitions between bands is already over 1 at 0.3 eV, the lowest energy that is looked at, so no onset is given. A clear window, in which it stays under 1 just above the plasmon, is looked for only where the plasmon lies under 5 eV.", "At 633 nm, depending on the polarisation, it reflects 25% across c and 34% along c, a contrast of 9 points.", "Between 0.5 and 5 eV, a small sphere of it in water absorbs with its most prominent peak at 1.19 eV, where its cross-section for each volume is 18 μm² per μm³ and ε is −2.9 + 5.5i for the polarisation that absorbs most. By 5 eV that cross-section has risen further, to 43. The sphere's plasmon needs ε₁ near −3.5 and a small ε₂.", "From 1.07 eV to 1.33 eV, ε₁ is negative for one polarisation and positive for another, and that is the widest of several such stretches. But to count as hyperbolic it has to be larger in size than ε₂ in both, and no such range is 0.05 eV wide. Within that stretch it comes nearest at 1.15 eV, where ε is −4.0 + 5.8i across c and 2.8 + 4.2i along c."]}, "run_times": {"this_property": ["r²SCAN+rVV10 single point with independent-particle optics (15 atoms, 196 k-points, 253 bands, k·p interpolation between the k-points): 97 s on 16 vCPUs (Intel Xeon)."]}}